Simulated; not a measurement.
{"formula": "Y2ZnSe", "space_group": "R-3m", "property": "plasma frequency and Fermi velocity", "method": {"name": "r²SCAN", "program": "The DFT code and BoltzTraP2 26.3.1", "known_error": "In our tests on 28 metals, its plasma frequencies missed the measured ones by 13% in the median and were mostly too high, most of all in the magnets Fe and FeSn, at 1.7 and 2.6 times the measured."}, "notes": ["BoltzTraP2 interpolated the bands from 598 irreducible k-points. The sums over the Fermi surface are at 300 K, without spin–orbit coupling. The plasma frequency is Drude's, unscreened. All electrons are taken to have one mean free path λ, which isn't calculated. Correlations that make electrons heavier are left out."], "caution": "The crystal's structure or ground state is in some doubt; see the notes after the results.", "values": {"plasma_frequency_eV": 3.44, "rms_fermi_velocity_1e5_m_per_s": 4.69, "resistivity_times_mean_free_path_1e-16_ohm_m2": 20.6, "lowest_plasma_frequency_eV": 2.52, "highest_plasma_frequency_eV": 3.82, "resistivity_times_mean_free_path_along_best_axis_1e-16_ohm_m2": 16.9, "resistivity_times_mean_free_path_along_worst_axis_1e-16_ohm_m2": 37.0}, "structure": {"cell": {"a": 3.944, "c": 21.923}, "sites": [["Y", "6c", 0, 0, 0.248], ["Zn", "3a", 0, 0, 0], ["Se", "3b", 0, 0, 0.5]], "relaxed_in": "r²SCAN", "starting_structure": "a calculated one from the Alexandria database"}, "ground_state": {"method": "r²SCAN", "program": "dft", "energy_above_hull_meV_per_atom": 58, "magnetic_order": "none"}, "notes_on_the_results": {"notes": ["The plasma frequency is 3.82 eV in the ab plane and 2.52 along c, with a root mean square of 3.44. On their own k-mesh, these sums have 0.51 states per eV and atom at the Fermi level.", "The resistivity times λ is 16.9 × 10⁻¹⁶ Ω m² in the ab plane and 37.0 along c, with a harmonic mean of 20.6.", "The remaining notes are on the crystal's structure and ground state.", "The crystal lies 58 meV per atom above another structure of this formula, one from Alexandria in space group Cmcm."]}, "run_times": {"this_property": ["r²SCAN single point with band energies, 4 runs (4 atoms, 500 k-points): from 11 s (bands at 98 k-points) to 17 s (bands at 320 k-points) on 4 vCPUs (AMD EPYC), summing to 58 s.", "r²SCAN single point with band energies (4 atoms, 500 k-points, bands at 598 k-points): 6 s on 16 vCPUs (Intel Xeon).", "BoltzTraP2, band interpolation and Boltzmann transport, 3 runs (4 atoms, 3 bands): from 4 s (264 irreducible k-points) to 6 s (98 irreducible k-points) on 4 vCPUs (Intel Xeon), summing to 15 s.", "Together these used 6.5 vCPU-minutes."]}}